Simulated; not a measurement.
{"formula": "Ba3AsN", "space_group": "Pnma", "property": "effective masses", "method": {"name": "r²SCAN+rVV10 without spin–orbit coupling or phonons, as the bare bands' conductivity masses, averaged over each edge's carriers at 300 K", "program": "The DFT code and BoltzTraP2 26.3.1"}, "notes": ["A carrier's mass is the harmonic mean over directions.", "The distance to the next band is the least at one k-point, among the states within 0.1 eV of the edge."], "caution": "Some of these results are doubtful; see the notes after them.", "values": {"electron_mass_mₑ": 0.73, "electron_masses_by_direction_mₑ": {"along a": 0.53, "along b": 0.62, "along c": 1.7}, "electron_density_of_states_mass_mₑ": 0.83, "effective_density_of_conduction_states_at_300_K_per_cm3": 1.9e+19, "conduction_bottom_at": "Γ", "distance_to_the_next_conduction_band_eV": 0.23, "hole_mass_mₑ": 0.81, "hole_masses_by_direction_mₑ": {"along b": 0.6, "along a": 0.96, "along c": 0.99}, "hole_density_of_states_mass_mₑ": 1.3, "effective_density_of_valence_states_at_300_K_per_cm3": 3.7e+19, "valence_top_at": "Γ", "distance_to_the_next_valence_band_eV": 0.0}, "structure": {"cell": {"a": 7.679, "b": 10.74, "c": 7.496}, "sites": [["Ba", "4c", 0.0234, 0.25, 0.0759], ["Ba", "8d", 0.2056, 0.0406, 0.7045], ["As", "4c", 0.4534, 0.25, 0.9878], ["N", "4a", 0, 0, 0]], "relaxed_in": "r²SCAN+rVV10", "starting_structure": "a calculated one from the Alexandria database"}, "ground_state": {"method": "r²SCAN+rVV10", "program": "dft", "energy_above_hull_meV_per_atom": 26, "magnetic_order": "none"}, "notes_on_the_results": {"notes": ["The gap of these bands, 0.52 eV, is well under HSE06's with spin–orbit coupling, 1.03, so their edges may be other states than the real ones, or have other shapes.", "The remaining notes are on the crystal's structure and ground state.", "The crystal lies 26 meV per atom above another structure of this formula, one built by analogy with a form of Ba₃SbN, in space group P6_3/mmc.", "At its size, the gap in r²SCAN+rVV10 is typically 20 to 40% too narrow, by our tests, and can be under half the real one."], "on_the_method": {"known_error": "These bands' gap is far from HSE06's, which our tests don't cover, and a light band's mass can then be off by a factor of two or more."}}, "run_times": {"this_property": ["r²SCAN+rVV10 single point with band energies, 6 runs (20 atoms, 36 k-points): from 13 s (bands at 26 k-points) to 64 s (bands at 320 k-points) on 16 vCPUs (AMD EPYC), summing to 3.7 min.", "BoltzTraP2, band interpolation and Boltzmann transport (20 atoms, 9 bands, 656 irreducible k-points): 11 s on 4 vCPUs (AMD EPYC).", "Together these used 60 vCPU-minutes."]}}